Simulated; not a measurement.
{"formula": "Zr3CoAl3Sn2", "space_group": "P-62m", "property": "orbital make-up of the electronic states", "method": {"name": "r²SCAN, with Löwdin's projections of the states", "program": "our DFT code", "known_error": "In our tests on 61 crystals, our DFT code and VASP agreed within 0.05 eV on a centre and 1 point on a share nine times in ten, but another choice of orbitals often changes a share by 10 to 60% of itself, and typically moves a centre by 0.1 eV, or by 0.3 for an early metal's d and 0.7 for a metal's p."}, "notes": ["Our DFT code projects the states on free atoms' orbitals, made orthogonal by Löwdin's method, and our own script averages over energy, so counts and shares are approximate.", "A shell's centre is the mean energy of the middle 80% of its filled states, over all its element's atoms, and its marks are the means around their 10% and 90% points. Its count includes its share of the bonds, so a formally empty shell has one too.", "Energies are from the Fermi level, and states are counted down to −12 eV, or −17 for Zr 4d, Al 3p, Sn 5s and Sn 5p. A shell may have gaps between its marks, so its centre is a mean and needn't be a level. Weight in a distant band can pull a mark far out, and the centre too.", "Densities of states are of both spins, and are converged to about 5%, except beside narrow peaks and in dips. Those at the Fermi level are averaged over about 0.1 eV, so beside a steep edge they take in its tail.", "The rest of the states lies in shells that aren't named, such as most elements' outer s, or in no orbital, as between the atoms. Most metals' empty p shells aren't projected on, so their neighbours' counts and shares take in part of that weight.", "These states are calculated without spin–orbit coupling, which would split Sn 5p.", "The remaining notes are on the crystal's structure and ground state.", "r²SCAN puts the magnetic metals Cr, Fe and Co too low in energy beside many of their compounds, so one that has been made can seem unstable, most of all where that element is among its competing phases.", "r²SCAN can give a metal moments that are too large, or that the real one lacks, and can choose the wrong order."], "values": {"filled_shells": {"Zr 4d": {"electrons_per_atom": 3.2, "centre_eV": -2.23, "lower_mark_eV": -5.7, "upper_mark_eV": -0.4}, "Co 3d": {"electrons_per_atom": 7.9, "centre_eV": -2.27, "lower_mark_eV": -3.6, "upper_mark_eV": -1.1}, "Al 3p": {"electrons_per_atom": 2.2, "centre_eV": -3.78, "lower_mark_eV": -8.2, "upper_mark_eV": -1.2}, "Sn 5s": {"electrons_per_atom": 1.2, "centre_eV": -8.49, "lower_mark_eV": -10.0, "upper_mark_eV": -4.6}, "Sn 5p": {"electrons_per_atom": 3.0, "centre_eV": -3.33, "lower_mark_eV": -6.2, "upper_mark_eV": -1.4}}, "states_at_the_fermi_level_per_eV_per_atom": 0.35, "mean_states_per_eV_per_atom_in_ranges_from_the_fermi_level": {"−1.5 to 0 eV": 0.53, "−0.3 to 0 eV": 0.43, "0 to 0.3 eV": 0.3, "0 to 1.5 eV": 0.53}, "shares_at_the_fermi_level_percent": {"Zr 4d": 65, "Co 3d": 13, "Al 3p": 10, "Sn 5p": 5, "the rest": 7}, "states_at_the_fermi_level_per_eV_per_atom_of_its_element": {"Zr 4d": 0.67, "Co 3d": 0.4, "Al 3p": 0.1, "Sn 5s": 0.006, "Sn 5p": 0.075}}, "structure": {"cell": {"a": 7.021, "c": 3.997}, "sites": [["Zr", "3f", 0.3693, 0, 0], ["Co", "1a", 0, 0, 0], ["Al", "3g", 0.7763, 0, 0.5], ["Sn", "2d", "1/3", "2/3", 0.5]], "relaxed_in": "r²SCAN", "starting_structure": "a calculated one from the Alexandria database"}, "ground_state": {"method": "r²SCAN", "program": "our DFT code", "energy_above_hull_meV_per_atom": 78, "magnetic_order": "ferromagnetic"}, "notes_on_the_results": {"notes": ["Within 1.5 eV of the Fermi level the density of states, per eV and atom and averaged over about 0.1 eV, is highest (1.13) at −1.35 eV. Within 1.5 eV of the Fermi level it is lowest (0.21) at −0.95 eV."]}, "run_times": {"this_property": ["Our DFT code, r²SCAN single point with density of states, 2 runs (9 atoms, 2,057-point k-mesh for the density of states, spin-polarised): 35 s (324 k-points) and 83 s (1,134 k-points) on 16 vCPUs (Intel Xeon)."]}}